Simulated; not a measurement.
{"step": "SiBr2N(CH3)2* → N(CH3)2* + SiBr2*", "face": "TiSi(210)", "about": "Part of a network of reactions for the thermal atomic layer deposition of TiSi on itself. The slab was cut from the crystal at rev-vdW-DF2's lattice (a = 6.520, b = 3.632, c = 4.994 Å), and is 8.2 Å thick, with its lowest 56% of atoms held and Si outermost. In rev-vdW-DF2 it had the lowest surface energy of 38 endings of 9 low-index faces that aren't polar, each in its smallest cell, at chemical potentials midway between those of the film's equilibria with its two neighbouring solids. In rev-vdW-DF2's tests of this slab with Cl, CO and an adatom, a finer k-mesh than the energies' moved an energy of adsorption by up to 0.005 eV (0.3%), a wider cell (where the site was the same) by 0.006 eV (0.4%), and more held layers by 0.03 eV (1.6%), where the percentages are of those energies' mean size.", "method": "Plane-wave PAW DFT in our DFT code. rev-vdW-DF2 made the structures and vibrations, from starts that learned potentials proposed, and r²SCAN+rVV10, optB88-vdW and RPBE are single points on those structures. optB88-vdW is close kin to rev-vdW-DF2, so their agreement shows little, and RPBE has no dispersion, so it binds large fragments too weakly. A star marks what is adsorbed. Each fragment is alone in its cell on a clean face, where a film that grows is crowded and rough. Energies are electronic, with no zero-point energy unless they say so. The slab is Ti32Si32, with its lowest 36 atoms held, in a cell of 0.97 nm² by 25 Å, with a dipole correction. Its k-mesh is 2×2 shifted for structures and 3×3 shifted for energies, which are extrapolated from a Gaussian smearing of 0.2 eV. Each energy had a search for lower electronic states. rev-vdW-DF2's also tested for a magnet, and the other methods have spin only where it found one. Wavenumbers are with the slab held still, so by the reduced mass the stretch of a bond to one of its atoms is too low, by up to about half where that atom is much the lighter. Reactants and products are each at their lowest found, and apart, from runs that aren't among those timed here. Atoms count as bonded within 1.22 times the sum of their covalent radii plus 0.1 Å, and hollows of different stacking aren't told apart.", "search": "The learned potential PET-MAD began 18 scans and 40 guesses with the bonds half made, and refined the lowest, which it also tried at 24 other places. Another learned potential climbed from 32 copies of the lowest tops. DFT tried 2 of the lowest paths, and a lower one may exist. Moves between sites and conformers are taken to be faster than the step. One calculator jumped between all these structures, which is the likely cause of any warning on its trajectory's energy.", "known_errors": ["Against 15 barriers of small molecules on Ru, Rh, Ir and NiAl, derived from measurements (three are those of functionals that match molecular beams, one of them RPBE), the mean absolute error was 0.41 eV (46% of the mean size) in rev-vdW-DF2, 0.50 (55%) in r²SCAN+rVV10, 0.35 (39%) in optB88-vdW and 0.16 (18%) in RPBE. On average rev-vdW-DF2 put the 7 from the gas 0.56 eV (77%) too low, the 5 splittings on the surface 0.29 eV (31%) too low and the 3 recombinations 0.28 eV (22%) too high. In rev-vdW-DF2, 29 differences between them of over 0.2 eV (0.87 on average) were 58% off, and 86% had the right sign. So rev-vdW-DF2 missed our pass mark (0.2 eV and 25%, with differences under 50% off and 85% right in sign). RPBE met it. Trends between faces are barely tested. No measured case had a halogen, a precursor or a large ligand, or was on Mo or a silicide.", "A random 162 steps were searched again on PET-MAD alone, about three times as hard and from another seed. In rev-vdW-DF2 its top was over 0.1 eV lower (about 14% of a typical barrier) in 24, and that much higher in 11. Only 10 of the lower ones were converged saddles that lead to the products, and those were at most 0.5 eV lower.", "As a test of the program alone, VASP made r²SCAN+rVV10 single points on the same structures for 1099 steps of smaller fragments without spin. Its barriers differed from our DFT code's by a mean 0.004 eV (0.6% of their mean size), and by at most 0.03."], "outcome": "The top is a saddle that was converged on DFT's forces, with a negative curvature along its mode. DFT relaxations from its two sides gave the structures before and after it. Those could stop at 0.05 eV/Å, so either may be a shelf and no true minimum.", "top_above_the_reactants_eV": {"rev-vdW-DF2": 0.76, "r²SCAN+rVV10": 0.88, "optB88-vdW": 0.74, "RPBE": 0.78, "range": "0.14 eV, 18% of their mean size (0.14 eV without RPBE)"}, "reaction_energy_eV": {"rev-vdW-DF2": 0.21, "r²SCAN+rVV10": 0.32, "optB88-vdW": 0.27, "RPBE": 0.42, "range": "0.21 eV, 69% of their mean size (0.11 eV without RPBE)", "signs": "agree"}, "rates": {"about": "By transition-state theory, at kT/h over the highest in free energy of the top and the two sides, with no tunnelling, diffusion or count of equivalent paths. Where two fragments meet, a constant is per site, and is to be multiplied by both coverages. The adsorbate's atoms vibrate harmonically on a rigid slab, with imaginary modes and those under 50 cm⁻¹ raised to that, which understates the entropy of what is loosely bound.", "°C": [200, 300, 400], "forward": {"rev-vdW-DF2_zero_point_change_to_the_top_eV": -0.02, "rev-vdW-DF2_prefactor_over_the_top_at_300_°C_per_s": "1.2e+12", "log10_rate_constant_per_s": {"rev-vdW-DF2": [4.2, 5.6, 6.6], "r²SCAN+rVV10": [2.9, 4.5, 5.7], "optB88-vdW": [4.4, 5.7, 6.7], "RPBE": [4.0, 5.4, 6.4], "range": [1.5, 1.2, 1.0], "range_without_RPBE": [1.5, 1.2, 1.0]}}, "backward": {"rev-vdW-DF2_zero_point_change_to_the_top_eV": -0.01, "rev-vdW-DF2_prefactor_over_the_top_at_300_°C_per_s": "6.9e+12", "log10_rate_constant_per_s": {"rev-vdW-DF2": [7.1, 8.1, 8.9], "r²SCAN+rVV10": [7.0, 8.0, 8.8], "optB88-vdW": [8.0, 8.8, 9.4], "RPBE": [9.1, 9.8, 10.3], "range": [2.1, 1.8, 1.5], "range_without_RPBE": [1.0, 0.8, 0.6]}}}, "in_rev-vdW-DF2": {"apart": {"SiBr2N(CH3)2*": "Si to 1 Ti; Br to 1 Ti (×2)", "SiBr2*": "Br to 1 Ti (×2); Si to 1 Si and 1 Ti", "N(CH3)2*": "N to 1 Si and 1 Ti"}, "along_the_path": {"before": {"eV_against_the_top_on_the_structures_mesh": -0.68, "parting_N5–Si10_Å": 1.87, "bonded": "N to 1 Ti; Si to 1 Si and 2 Ti; Br to 1 Ti"}, "top": {"eV_against_the_top_on_the_structures_mesh": 0.0, "parting_N5–Si10_Å": 2.97, "bonded": "N to 1 Ti; Si to 2 Ti; Br to 1 Ti"}, "after": {"eV_against_the_top_on_the_structures_mesh": -0.23, "parting_N5–Si10_Å": 4.14, "bonded": "N to 1 Ti; Si to 1 Si and 2 Ti; Br to 1 Ti"}}, "at_the_top": {"bonds_to_the_slab_Å": {"N5–Ti(s)": [1.98], "Si10–Ti(s)": [2.42, 3.17], "Br12–Ti(s)": [2.74]}, "own_bonds_Å": {"C1–N5": 1.47, "N5–C6": 1.46, "Si10–Br11": 2.28, "Si10–Br12": 2.44}, "bader_charge_e": -0.84, "bader_charges_e": {"C1": 0.3, "N5": -1.08, "C6": 0.32, "Si10": 0.79, "Br11": -0.62, "Br12": -0.6}, "work_function_eV": {"clean": 4.59, "with_it": 4.52}, "d_band_centre_of_the_bonded_atoms_when_clean_eV": 1.03, "largest_move_of_a_slab_atom_Å": 0.42, "wavenumbers_cm-1": "49i 34 37 53 81 94 107 121 126 143 186 207 223 263 291 356 414 515 914 1004 1045 1094 1097 1199 1371 1398 1406 1420 1429 1442 2875 2880 2922 2931 3015 3017", "structure_Å": "C1 0.00 0.00 2.70; H2 0.89 -0.06 2.06; H3 -0.25 -1.02 3.05; H4 0.24 0.62 3.58; N5 -1.15 0.56 1.97; C6 -2.28 0.61 2.90; H7 -2.00 1.13 3.83; H8 -3.14 1.12 2.46; H9 -2.59 -0.42 3.17; Si10 -0.88 3.48 1.52; Br11 0.26 3.55 3.49; Br12 -3.06 4.20 2.34; Ti(s) -1.05 0.70 0.00; Ti(s) -0.42 3.81 -0.83; Ti(s) -3.30 5.07 -0.25"}}, "run_times": ["a search for a fragment's poses with the learned potential PET-MAD (76 atoms): 537 s on 16 vCPUs (AMD EPYC).", "a search for a step's saddles with the learned potential PET-MAD (76 atoms): 977 s on 16 vCPUs (Intel Xeon).", "rev-vdW-DF2 search for a saddle and its ends in our DFT code, with the learned potential PET-MAD choosing the steps, 2 runs (76 atoms): 384 to 396 s each on 16 vCPUs (AMD EPYC).", "rev-vdW-DF2 relaxation of a slab in our DFT code (64 atoms): 52 s on 16 vCPUs (Intel Xeon).", "rev-vdW-DF2 single point on a slab in our DFT code, with a search for lower electronic states, 3 runs (64 to 76 atoms): 60 to 241 s each on 16 vCPUs (AMD EPYC, Intel Xeon).", "r²SCAN+rVV10 single point on a slab in our DFT code, with a search for lower electronic states, 2 runs (64 to 76 atoms): 190 to 346 s each on 16 vCPUs (Intel Xeon).", "optB88-vdW single point on a slab in our DFT code, with a search for lower electronic states, 2 runs (64 to 76 atoms): 50 to 72 s each on 16 vCPUs (AMD EPYC, Intel Xeon).", "RPBE single point on a slab in our DFT code, with a search for lower electronic states, 2 runs (64 to 76 atoms): 32 to 65 s each on 16 vCPUs (AMD EPYC, Intel Xeon).", "searches for saddles and their ends with a learned potential, and not DFT (76 atoms): 28 s on one shared H100.", "rev-vdW-DF2 force constants of an adsorbate by finite differences in our DFT code, 2 runs (76 atoms): 453 to 1,136 s each on 16 vCPUs (AMD EPYC, Intel Xeon)."]}